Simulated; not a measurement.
{"formula": "LiCaUF8", "space_group": "I-4", "property": "electric field gradients and quadrupole couplings", "method": {"name": "r²SCAN+U (U = 1 eV on uranium)", "program": "dft", "known_error": "In our tests on 74 crystals, none a known magnet or with a U, 83 quadrupole couplings lay typically 10% from the measured ones, but small ones can be far off, and in four salts with nearly degenerate d orbitals Fe's Mössbauer splittings were mostly 1.6 to 3 times too large."}, "notes": ["The gradients are for atoms at rest. Vzz is the tensor's principal value of largest size. A coupling is the size of eQVzz/h, for the isotope's tabulated quadrupole moment Q (Stone, IAEA, INDC(NDS)-0833, 2021). A site's number counts its element's sites in the structure's order.", "Spin–orbit coupling is left out, which can move the gradients at and beside U. In our tests it moved some heavy elements' by next to nothing, and Bi's in Bi₂Se₃ by over half.", "The gradients are those of the magnetic state, whose order, uneven filling of the orbitals or slight distortion can give a site a gradient or an asymmetry that the structure's symmetry forbids. Where it makes a site's atoms differ, the largest is given. An NQR line leaves out the hyperfine field of that order, which would split it.", "The remaining notes are on the crystal's structure and ground state.", "The ground state's moments on uranium are the spins alone, without the orbital moments that spin–orbit coupling brings. The real moments on uranium, and their order, may be quite different, or they may vanish.", "In our tests on UO₂, CeO₂ and CeF₃, the gap in r²SCAN+U was about 1 to 3 eV too narrow (against the measured gaps in Chen and Kaltsoyannis, J. Phys. Chem. C 126, 11426, 2022; Lukens et al., Chemical Science, 2023; and Itoh et al., Journal of Luminescence, 2009).", "With spin–orbit coupling a gap in r²SCAN+U is usually too narrow, so it needn't be nearer the real one than the gap without.", "r²SCAN+U can choose the wrong magnetic order, or give one to a crystal that really has none."], "caution": "The crystal's structure or ground state is in some doubt; see the notes after the results.", "values": {"sites": {"Li": {"Vzz_1e21_V_per_m2": 0.128, "asymmetry": 0.0, "Vzz_axis": "along c", "isotope": "7Li", "quadrupole_coupling_size_MHz": 0.124, "highest_NQR_line_MHz": 0.062}, "Ca": {"Vzz_1e21_V_per_m2": -0.38, "asymmetry": 0.0, "isotope": "43Ca", "quadrupole_coupling_size_MHz": 0.38, "highest_NQR_line_MHz": 0.081}, "U": {"Vzz_1e21_V_per_m2": null}, "F1": {"Vzz_1e21_V_per_m2": 4.7, "asymmetry": 0.18}, "F2": {"Vzz_1e21_V_per_m2": 4.98, "asymmetry": 0.51}}}, "structure": {"cell": {"a": 5.246, "c": 10.842}, "sites": [["Li", "2a", 0, 0, 0], ["Ca", "2c", 0, 0.5, 0.25], ["U", "2b", 0, 0, 0.5], ["F", "8g", 0.1654, 0.2027, 0.6556], ["F", "8g", 0.1743, 0.722, 0.0738]], "relaxed_in": "r²SCAN+U (U = 1 eV on uranium)", "starting_structure": "a calculated one from the Materials Project"}, "ground_state": {"method": "r²SCAN+U", "program": "dft", "energy_above_hull_meV_per_atom": 56, "magnetic_order": "ferromagnetic", "kind_of_order_is_decided_in_this_method": false}, "notes_on_the_results": {"notes": ["In 10²¹ V/m², Vzz comes out as −47.9 (asymmetry 0.00) at U. That isn't given as a value, since the f shell may be partly filled, and this calculation can't be relied on for which of its orbitals are filled.", "The remaining notes are on the crystal's structure and ground state.", "The magnetic order is undecided, since the lowest states are too close to rank with confidence.", "The electrons with a U may settle in several states, and this is the lowest that a search found in this cell."]}, "run_times": {"this_property": ["r²SCAN+U single point with electric field gradients (11 atoms, 256 k-points, spin-polarised): 49 s on 4 vCPUs (AMD EPYC)."]}}